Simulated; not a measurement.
{"formula": "Pd2Al", "space_group": "Pnma", "property": "relaxed structure and ground state", "method": {"name": "r²SCAN", "program": "dft", "in_general": "The crystal is relaxed with density functional theory in a plane-wave PAW code, using r²SCAN, a meta-GGA functional, with spin. DFT starts from a learned potential's guess (PET-MAD or PET-OMat) where that lies near the starting structure, and from the starting structure too where the guess goes far. A few collinear magnetic orders are tried wherever a moment survives, and the relaxation keeps the starting symmetry unless such an order lowers it. All this is at 0 K, for perfectly ordered crystals, without zero-point energy, spin–orbit coupling, a Hubbard U or long-range dispersion forces."}, "structure": {"cell": {"a": 5.422, "b": 4.068, "c": 7.8}, "sites": [["Pd", "4c", 0.0425, 0.25, 0.2114], ["Pd", "4c", 0.1647, 0.25, 0.5667], ["Al", "4c", 0.1949, 0.25, 0.8951]], "relaxed_in": "r²SCAN", "starting_structure": "a calculated one from the Materials Project", "before_relaxation": {"space_group": "Pnma", "cell": {"a": 5.42, "b": 4.072, "c": 7.813}, "sites": [["Pd", "4c", 0.0426, 0.25, 0.2118], ["Pd", "4c", 0.1658, 0.25, 0.5661], ["Al", "4c", 0.1946, 0.25, 0.8949]]}}, "values": {"volume_Å3_per_atom": 14.34, "density_g_per_cm3": 9.26, "formation_energy_eV_per_atom": -0.828, "cohesive_energy_eV_per_atom": 4.76, "band_gap_eV": 0.0, "magnetic_order": "none"}, "notes_on_the_results": {"notes": ["Relaxed Pd₂Al: space group Pnma, 12 atoms in the primitive cell, 14.34 Å³ per atom, 9.26 g/cm³", "Neighbours: Pd1 has 5 Al (2 at 2.55, 1 at 2.60 and 2 at 2.87 Å) and 8 Pd at 2.78 to 2.98 Å. Pd2 has 5 Al (2 at 2.55, 2 at 2.57 and 1 at 2.89 Å) and 8 Pd at 2.82 to 2.98 Å. Al has 10 Pd at 2.55 to 2.89 Å. The shortest Al–Al distance is 3.36 Å.", "Formation energy: −0.828 eV per atom, from fcc Pd (space group Fm-3m, ferromagnetic in r²SCAN, unlike the real metal; the moments lower it by about 10 meV per atom) and fcc Al (space group Fm-3m).", "Magnetism: no moments. No lower state came from starting with parallel spins.", "Band gap (r²SCAN): none, so it is a metal. The density of states at the Fermi level, averaged over about 0.1 eV, is 0.37 per eV per atom."]}, "run_times": {"this_calculation": ["r²SCAN single point, 5 runs (12 atoms): from 9 s (48 k-points, spin-polarised) to 27 s (504 k-points) on 4 vCPUs, summing to 75 s.", "r²SCAN relaxation (12 atoms, 240 k-points, 5 steps): 28 s on 4 vCPUs (Intel Xeon 6975P-C).", "r²SCAN single point with band energies (12 atoms, 280 k-points, bands at 240 k-points): 19 s on 4 vCPUs (AMD EPYC 9R45).", "Together these used 8.1 vCPU-minutes."]}}